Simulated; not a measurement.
{"formula": "Cs2AgClF8", "space_group": "Immm", "property": "relaxed structure and formation energy", "method": {"name": "r²SCAN", "program": "dft", "known_error": "On oxides and halides in our tests, it missed measured formation enthalpies by 0.07 eV per atom and volumes by 1% on average. Its competing phases and elements may have used any of our builds. Put on one zero, their energies agreed within 0.13 meV per atom in nine of ten, but about one magnetic run in fifty ended in another state."}, "notes": ["A learned potential took the relaxation's first steps, and DFT finished it. No distortion of lower symmetry was looked for, except any that an order of spins or orbitals brings, so the crystal may be unstable against one.", "The hull is built from a list of measured and predicted phases of these elements, in the same method. Most of those were relaxed by a learned potential and then loosely by DFT, which in a few left the potential's cell as it was.", "In our tests the cohesive energies of 22 transition metals missed by 0.4 eV per atom on average, and a compound carries its elements' errors in proportion.", "A label such as F1 counts that element's sites, in the structure's order.", "The formation energy is relative to bcc Cs, fcc Ag, Cl₂ molecules and F₂ molecules.", "Our list of phases has no other structure of this formula, so none was compared.", "r²SCAN puts Cu's and Ag's filled d levels too high, so such a compound's gap is typically 1 to 2 eV too narrow, and can close."], "structure": {"cell": {"a": 5.349, "b": 6.53, "c": 12.6}, "sites": [["Cs", "4i", 0, 0, 0.2183], ["Ag", "2b", 0, 0.5, 0.5], ["Cl", "2d", 0.5, 0, 0.5], ["F", "4g", 0, 0.2207, 0], ["F", "4j", 0.5, 0, 0.3551], ["F", "8l", 0, 0.2989, 0.389]], "relaxed_in": "r²SCAN", "before_relaxation": {"source": "a calculated one, made by putting other elements into a structure from the Materials Project or the Crystallography Open Database and relaxing it with the learned potential PET-OMat", "space_group": "Immm", "cell": {"a": 5.74, "b": 6.818, "c": 12.53}, "sites": [["Cs", "4i", 0, 0, 0.2229], ["Ag", "2b", 0, 0.5, 0.5], ["Cl", "2d", 0.5, 0, 0.5], ["F", "4g", 0, 0.2299, 0], ["F", "4j", 0.5, 0, 0.3525], ["F", "8l", 0, 0.3056, 0.3878]]}}, "values": {"formation_energy_eV_per_atom": -1.735, "energy_above_hull_meV_per_atom": 11, "cohesive_energy_eV_per_atom": 2.78, "band_gap_eV": 1.87, "gap_is_direct": false, "least_direct_gap_eV": 1.88, "density_g_per_cm3": 4.23, "volume_Å3_per_atom": 18.34, "magnetic_order": "none", "dimensions_of_bonding": 3, "is_polar": false, "nearest_neighbours_Å": {"Cl–F": 1.82, "Ag–F": 1.92, "Cs–F": 2.9}, "neighbours": {"Cs": "12 F at 2.90 to 3.39 Å [distorted CsF₁₂ anticuboctahedron]", "Ag": "4 F at 1.92 Å [AgF₄ square, angles 86 to 94°]", "Cl": "4 F (2 at 1.82 and 2 at 1.83 Å)", "F1": "1 Cl at 1.82 Å and 2 Cs at 3.11 Å", "F2": "1 Cl at 1.83 Å and 4 Cs (2 at 3.18 and 2 at 3.39 Å)", "F3": "1 Ag at 1.92 Å and 3 Cs (1 at 2.90 and 2 at 3.27 Å)"}, "shortest_distances_of_other_pairs_Å": {"Cs–Ag": 3.84}, "lowest_mixture_of_other_formulas": [{"formula": "CsAgF4", "space_group": "P2_1/c", "share_of_atoms": 0.5, "formation_energy_eV_per_atom": -1.933, "structure_is_by_analogy": true}, {"formula": "CsClF4", "space_group": "C2/c", "share_of_atoms": 0.5, "formation_energy_eV_per_atom": -1.559, "structure_is_from": "Alexandria"}], "energy_above_that_mixture_meV_per_atom": 11}, "notes_on_the_results": {"notes": ["No moments survive from a start with parallel spins.", "The band gap is indirect, from the zone-boundary point k = (0.5, 0, 0.5) to the zone-boundary point k = (0, 0, 1). The least direct gap lies at the zone-boundary point k = (0.5, 0, 0.5). Here k is in the reciprocal axes of the conventional cell."]}, "run_times": {"relaxation_and_ground_state": ["The learned potential PET-MAD, first guess at the structure, which DFT may not use (12 atoms): 19 s on 4 vCPUs (Intel Xeon).", "r²SCAN single point, 2 runs (12 atoms): 11 s (160 k-points) and 19 s (48 k-points, spin-polarised) on 4 vCPUs.", "r²SCAN relaxation (12 atoms, 48 k-points, 5 steps): 22 s on 4 vCPUs (Intel Xeon).", "r²SCAN single point with band energies, 2 runs (12 atoms, 48 k-points): 10 s (bands at 10 k-points) and 11 s (bands at 63 k-points) on 4 vCPUs.", "Together these used 6.1 vCPU-minutes."]}}